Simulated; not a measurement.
{"formula": "Ti2SnO6", "space_group": "P-31m", "property": "point defect", "of": {"defect": "Er on Sn's site"}, "method": {"name": "r²SCAN supercell at one k-point, searched from several starting structures in PBEsol, corrected for its size, and set against HSE06's band edges, with the 4f electrons of Er held in the core, as many as Er³⁺ has", "program": "VASP 6.6.1, with our DFT code for the band edges and the permittivity, and pydefect 0.10.1 for the correction", "known_error": "This sort of defect wasn't checked systematically, but donors' levels deeper than 0.1 eV were 0.4 eV from measured ones on average, and anion vacancies' 0.6 eV; any level at which the 4f shell of Er gains or loses an electron is missing, and so is any charge that needs one; formation energies were 0.5 eV off for Schottky and Frenkel pairs, nearly all in halides, and a like calculation of neutral oxygen vacancies was 0.8 eV off."}, "notes": ["Charges from +1 to −1 were calculated, in a supercell of 72 atoms whose images lie 10.0 Å apart. There, at one mean-value k-point, away from Γ, VASP relaxed nine defect structures with PBEsol, and then, with r²SCAN, the best at each charge that the defect held. A relaxation stops, often at its first step in the second functional, once it is predicted to gain under 4 meV more in the first or 8 meV in the second, and that gain is counted. One that runs out of steps may have up to 50 meV left. The size correction (after Kumagai and Oba) uses a static permittivity of 18 to 58 by axis.", "The 4f electrons of Er are held in the core, so any band edge, level or trapping that they would bring is left out.", "Only the nearest neighbours are listed, so longer bonds may be left out. In such a compound of Ti, HSE06's gap may be too wide as well as too narrow, and the levels' depths err with it. The edges' error also passes into the formation energies of charged states, and of those with a shallow or localised carrier.", "The remaining notes are on the crystal's structure and ground state.", "The gap in r²SCAN is typically 20 to 30% too narrow, by our tests."], "caution": "Some of these results are doubtful; see the notes after them.", "values": {"host_band_gap_eV": 3.47, "stable_charges": [-1], "further_charges_may_be_stable": true, "transition_levels": [], "formation_energy_with_fermi_level_at_valence_band_top_eV": {"-1": 2.19}, "formation_energy_with_fermi_level_in_mid_gap_eV": 0.45, "growth_for_these_energies": {"favours_the_defect": "most", "chemical_potentials_from_elements_at_0_K_eV": {"Er": -8.6, "Sn": -3.41}, "in_equilibrium_with": ["the phases into which the crystal would decompose, in its place", "O₂ gas at 1000 K and 1 bar", "solid SnO₂ from the Materials Project", "solid TiO₂ from the Materials Project", "solid Er₂Ti₂O₇ from the Materials Project"]}}, "structure": {"cell": {"a": 5.012, "c": 4.449}, "sites": [["Ti", "2c", "1/3", "2/3", 0], ["Sn", "1b", 0, 0, 0.5], ["O", "6k", 0.3435, 0, 0.2356]], "relaxed_in": "r²SCAN", "starting_structure": "a calculated one from the Alexandria database"}, "ground_state": {"method": "r²SCAN", "program": "our DFT code", "energy_above_hull_meV_per_atom": 45, "magnetic_order": "none"}, "notes_on_the_results": {"notes": ["Aligned by the mean electrostatic potential, HSE06's valence-band top lies 0.69 eV below r²SCAN's, and its conduction-band bottom 0.39 eV above r²SCAN's, whose gap is 2.39 eV with the supercell's settings. These values leave out spin–orbit coupling, which hardly changes the ground state's gap. Unless it is said below, a deep level stays put while those edges move, so its depth changes by that edge's shift.", "It isn't known whether the defect can turn positive.", "At a charge of −1, it has 6 O at 2.21 Å, where Sn had 6 O at 2.09 Å. At a charge of 0 the defect has the localised hole. 61% of its orbital is on one O, with 16% in all on two more O nearby. The first O's 2 bonds to Ti, of 1.89 Å, lengthen by 0.14 Å, and its bond to Er, of 2.21 Å, lengthens by 0.03 Å.", "At a charge of +1 it or the atoms near it can rearrange, but the best such structure that was found misses being stable by 0.21 eV where it comes nearest: it has 6 O at 2.09 to 2.24 Å, where Sn had 6 O at 2.09 Å, and lies 0.3 Å off the site, and 2 O atoms have moved 0.8 Å off their sites, and two O have formed a bond of 1.47 Å.", "These energies put the crystal 45 meV per atom above its competing phases of other formulas, so it is taken as level with them, which narrows the chemical potentials' range or fixes them.", "The following capture's numbers are only for information, and aren't settled, since the energy of one of its two charges isn't. At a charge of 0 the defect can capture an electron from the conduction-band bottom, which frees 3.07 eV. The atoms then move, by 1.9 amu^½ Å in mass-weighted distance, and give 1.01 eV to phonons, so the emission peaks at 2.06 eV. Of that relaxation, 0.30 eV is the correction for the cell's size, mostly for the ions' polarisation beyond it. The motion and its forces are only those within the cell. By the forces that set off that motion, the phonons' mean energy is 60 meV, and so the Huang–Rhys factor is 17. That makes the band 0.58 eV wide at half its height in the cold, and 0.64 eV at 300 K. The two states' parabolas cross 1.0 eV up, which is the classical barrier to capture without light. Any error in HSE06's gap passes into these energies.", "A hole traps itself beside it by 0.41 eV, and in the perfect crystal by 0.49 eV, so the defect hardly binds it, and the energy and levels at a charge of 0 aren't counted.", "These numbers aren't settled, and are only for information. With the Fermi level at the valence-band top, the formation energy came out at 2.00 eV at a charge of +1 and 1.78 eV at 0. A localised carrier's energy is from an orbital of the distorted cell without it, and moves with its band edge from r²SCAN to HSE06. Counted from the valence-band top, the runs put the level (0/−1) at 0.41 eV.", "O₂ is taken as no richer than at 1000 K and 1 bar, and all else is at 0 K. With the Fermi level less than 1.29 eV below the conduction-band bottom its energy is below zero, so it would form until it had pushed the Fermi level back."]}, "run_times": {"this_property": ["Our DFT code, r²SCAN single point (9 atoms, 5×5×5 k-mesh): 5 s on 4 vCPUs (Intel Xeon 6975P-C).", "Our DFT code, HSE06 single point with band energies (9 atoms, 5×5×5 k-mesh, bands at 5 k-points): 22 s on 16 vCPUs (AMD EPYC).", "Our DFT code, r²SCAN single point with band energies (9 atoms, 252 k-points, bands at 4 k-points): 5 s on 4 vCPUs (Intel Xeon 6975P-C).", "Our DFT code, r²SCAN DFPT Γ-point phonons, permittivity and Born charges with their ground state (9 atoms, 150 k-points, further k-points of its own for the field's response): 42 s on 4 vCPUs (Intel Xeon 6975P-C).", "pydefect, finite-size charge corrections, 12 runs: 2 to 4 s each on 4 vCPUs, summing to 35 s.", "Its runs, timed or not, include those on the perfect crystal, and any on an element, but not those behind its hull of competing phases."]}}